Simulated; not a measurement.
{"formula": "Pd8SnBi2", "space_group": "Immm", "property": "relaxed structure and formation energy", "method": {"name": "r²SCAN", "program": "dft", "known_error": "On alloys and other crystals with few anions or none in our tests, it missed measured formation enthalpies by 0.05 eV per atom and volumes by 1.5% on average. Its competing phases and elements may have used any of our builds. Put on one zero, their energies agreed within 0.13 meV per atom in nine of ten, but about one magnetic run in fifty ended in another state."}, "notes": ["A learned potential took the relaxation's first steps, and DFT finished it. No distortion of lower symmetry was looked for, except any that an order of spins or orbitals brings, so the crystal may be unstable against one.", "The values with spin–orbit coupling rest on a further run, with no atom moved. All the others leave it out. In our tests on four compounds of Pb, formation energies lay 0.12 eV per atom below measured enthalpies on average without the coupling, and 0.03 below with it.", "The hull is built from a list of measured and predicted phases of these elements, in the same method. Most of those were relaxed by a learned potential and then loosely by DFT, which in a few left the potential's cell as it was.", "In our tests the cohesive energies of 22 transition metals missed by 0.4 eV per atom on average, and a compound carries its elements' errors in proportion.", "Without spin–orbit coupling, which lowers free atoms of Tl, Pb, Bi and Po, the cohesive energy is too high.", "The states at the Fermi level are averaged over about 0.1 eV.", "A label such as Pd1 counts that element's sites, in the structure's order.", "The formation energy is relative to fcc Pd (ferromagnetic in r²SCAN, unlike the real metal; the moments lower that metal by about 10 meV per Pd atom), grey Sn and rhombohedral Bi.", "Our list of phases has no other structure of this formula, so none was compared.", "r²SCAN puts grey tin, the reference for Sn, about 0.1 eV per atom too far below white tin, the metal (against the real difference in Mehl et al., arXiv:2010.07168). So a metal's formation energy can be about 0.1 eV too high for each Sn atom, as our fit to measured intermetallics also finds, with a wide scatter. That changes its energy above the hull only where elemental Sn is a competing phase."], "structure": {"cell": {"a": 3.99, "b": 8.04, "c": 12.165}, "sites": [["Pd", "4g", 0, 0.2429, 0], ["Pd", "4i", 0, 0, 0.1669], ["Pd", "8l", 0, 0.2506, 0.3357], ["Sn", "2b", 0, 0.5, 0.5], ["Bi", "4j", 0.5, 0, 0.3443]], "relaxed_in": "r²SCAN", "before_relaxation": {"source": "a calculated one from the Alexandria database", "space_group": "Immm", "cell": {"a": 4.048, "b": 8.122, "c": 12.221}, "sites": [["Pd", "4g", 0, 0.2404, 0], ["Pd", "4i", 0, 0, 0.1693], ["Pd", "8l", 0, 0.2518, 0.336], ["Sn", "2b", 0, 0.5, 0.5], ["Bi", "4j", 0.5, 0, 0.3453]]}}, "values": {"formation_energy_eV_per_atom": -0.317, "energy_above_hull_meV_per_atom": 28, "cohesive_energy_eV_per_atom": 4.01, "band_gap_eV": 0.0, "states_at_fermi_level_per_eV_per_atom": 0.4, "unenhanced_sommerfeld_coefficient_mJ_per_K2_per_mol_of_atoms": 0.94, "density_g_per_cm3": 11.81, "volume_Å3_per_atom": 17.74, "magnetic_order": "none", "formation_energy_with_spin_orbit_eV_per_atom": -0.281, "band_gap_with_spin_orbit_eV": 0.0, "states_at_fermi_level_with_spin_orbit_per_eV_per_atom": 0.42, "dimensions_of_bonding": 3, "is_polar": false, "nearest_neighbours_Å": {"Pd–Sn": 2.79, "Pd–Bi": 2.8, "Pd–Pd": 2.82}, "neighbours": {"Pd1": "2 Sn at 2.79 Å, 2 Bi at 2.80 Å and 6 Pd at 2.82 Å", "Pd2": "8 Pd (2 at 2.82, 4 at 2.83 and 2 at 2.88 Å), 2 Sn at 2.85 Å and 2 Bi at 2.94 Å [cuboctahedron]", "Pd3": "7 Pd at 2.82 to 2.89 Å, 1 Sn at 2.83 Å and 3 Bi (2 at 2.84 and 1 at 2.97 Å)", "Sn": "12 Pd (4 at 2.79, 4 at 2.83 and 4 at 2.85 Å) [cuboctahedron]", "Bi": "10 Pd at 2.80 to 2.97 Å"}, "shortest_distances_of_other_pairs_Å": {"Bi–Bi": 3.79, "Sn–Sn": 3.99}, "lowest_mixture_of_other_formulas": [{"formula": "Pd5Bi2", "space_group": "C2/m", "share_of_atoms": 0.636, "formation_energy_eV_per_atom": -0.256, "structure_is_from": "the Materials Project"}, {"formula": "Pd3Sn", "space_group": "Pm-3m", "share_of_atoms": 0.364, "formation_energy_eV_per_atom": -0.5, "structure_is_from": "the Materials Project"}], "energy_above_that_mixture_meV_per_atom": 28}, "notes_on_the_results": {"notes": ["No lower state came from starting with parallel spins."]}, "run_times": {"relaxation_and_ground_state": ["The learned potential PET-MAD, first guess at the structure, which DFT may not use (11 atoms): 18 s on 4 vCPUs (AMD EPYC).", "r²SCAN single point, 5 runs (11 atoms): from 8 s (144 k-points, light settings) to 17 s (144 k-points, spin-polarised, light settings) on 4 vCPUs (AMD EPYC), summing to 64 s.", "r²SCAN relaxation, 2 runs (11 atoms): 11 s (189 k-points, 6 steps) and 23 s (432 k-points, 5 steps) on 16 vCPUs (Intel Xeon).", "r²SCAN single point with band energies (11 atoms, 288 k-points, bands at 193 k-points): 10 s on 16 vCPUs (AMD EPYC).", "r²SCAN single point with density of states (11 atoms, 128 k-points, 1,024-point k-mesh for the density of states): 18 s on 16 vCPUs (Intel Xeon).", "r²SCAN+SOC single point with density of states (11 atoms, 128 k-points, 1,024-point k-mesh for the density of states): 62 s on 16 vCPUs (Intel Xeon).", "Together these used 39 vCPU-minutes."]}}